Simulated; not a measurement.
{"formula": "Ba6Mg23", "space_group": "Fm-3m", "property": "vacancy", "of": {"defect": "Mg vacancy", "site": ["Mg", "32f", 0.1234, 0.1234, 0.1234], "charge": 0}, "method": {"name": "r²SCAN supercell, relaxed in a fixed cell", "program": "dft", "known_error": "In 25 pure metals the vacancy's energy was 0.3 eV from the measured one on average and up to 1.1 eV off; no alloy or metallic compound was checked, and of magnetic compounds only two oxides, whose O vacancies were 0.3 and 0.9 eV too high."}, "notes": ["It is in a ferromagnetic supercell of 58 atoms that repeats every 10.8 Å.", "In the compound the chemical potential of Mg is at most its element's, and wherever it is lower, the vacancy costs less by as much.", "An element's sites are numbered in the order in which the structure lists them."], "caution": "The crystal's structure or ground state is in some doubt; see the notes after the results.", "values": {"formation_energy_with_its_atom_put_in_its_element_eV": 0.97, "the_same_with_no_atom_moved_eV": 1.07, "element_as": "hcp Mg (space group P6_3/mmc)", "change_of_net_moment_muB": 0.0}, "structure": {"cell": {"a": 15.213}, "sites": [["Ba", "24e", 0.2888, 0, 0], ["Mg", "4a", 0, 0, 0], ["Mg", "24d", 0, 0.25, 0.25], ["Mg", "32f", 0.1234, 0.1234, 0.1234], ["Mg", "32f", 0.3223, 0.3223, 0.3223]], "relaxed_in": "r²SCAN", "starting_structure": "a calculated one from the Materials Project"}, "ground_state": {"method": "r²SCAN", "program": "dft", "energy_above_hull_meV_per_atom": 0, "magnetic_order": "ferromagnetic", "kind_of_order_is_decided_in_this_method": false}, "notes_on_the_results": {"notes": ["Of the sites that DFT relaxed, the cheapest is Mg3.", "Relaxing moves the nearest atoms: 10 Mg by 0.02 to 0.12 Å outwards; 3 Ba by 0.16 Å inwards.", "A learned potential (PET-OMat) gave DFT its first guesses, and found no other low minimum by pushing the atoms around this vacancy. Also relaxed: Mg4, 0.06 eV higher (its largest move is Mg's 0.08 Å); Mg2, 0.18 eV higher (its largest move is Mg's 0.13 Å); Mg1, 0.52 eV higher (its largest move is Mg's 0.10 Å). Part of that comparison is only on the relaxation's coarser k-points.", "The remaining notes are on the crystal's structure and ground state.", "The magnetic order is undecided, since a rougher run with opposed spins, which are slight within the atomic spheres, ended near or below parallel spins and wasn't followed up. DFT often gives a metal weak moments that the real one lacks, so this one's may not be real."]}, "run_times": {"this_property": ["The learned potential PET-OMat, relaxations of a supercell with a vacancy (57 atoms, 4 defect positions): 61 s on 16 vCPUs (AMD EPYC).", "r²SCAN relaxation in a fixed cell, 5 runs (16 k-points, spin-polarised): from 79 s (57 atoms, 3 steps) to 3.1 min (57 atoms, 4 steps) on 16 vCPUs (AMD EPYC), summing to 10 min.", "r²SCAN single point, 9 runs (spin-polarised): from 25 s (29 atoms, 32 k-points) to 7.4 min (57 atoms, 108 k-points) on 16 vCPUs (AMD EPYC), summing to 29 min.", "Together these used 11 vCPU-hours.", "Its runs, timed or not, include those on the perfect crystal, but not any shared ones behind its element's energy."]}}